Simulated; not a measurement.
{"formula": "Ag2ZnGeS4", "space_group": "Pmn2_1", "property": "second-order optical susceptibility", "method": {"name": "r²SCAN perturbation theory to third order, for the electrons at low frequency with the ions held", "program": "The DFT code, with our own scripts for the figures over directions", "known_error": "In our tests on CdTe, ZnGeP₂, GaAs and ZnO, whose gaps in r²SCAN are under 1.5 eV, the largest entries were 1.2, 1.2, 1.35 and 3.2 times those measured with infrared light (ZnO's by Zu et al., arXiv:2304.14532), and a smaller entry was far rougher."}, "notes": ["The response has local fields but no excitons, and keeps r²SCAN's own gap, which is about 1.2 eV on its k-mesh, though a mesh can miss the band edges.", "d is half of χ⁽²⁾, in Voigt's notation with x, y and z along a, b and c. Symmetry, and Kleinman's at low frequency, gives the entries that aren't listed, and all change sign in the inverted crystal.", "A powder's d is Kurtz and Perry's root mean square over orientations, which ignores phase matching. The largest d is a size, without its sign.", "The remaining notes are on the crystal's structure and ground state.", "r²SCAN puts Cu's and Ag's filled d levels too high, so such a compound's gap is typically 0.6 to 1.1 eV too narrow, and can close."], "caution": "The crystal's structure or ground state is in some doubt; see the notes after the results.", "structure": {"cell": {"a": 7.454, "b": 7.086, "c": 6.503}, "sites": [["Ag", "4b", 0.242, 0.1668, 0], ["Zn", "2a", 0, 0.3572, 0.4791], ["Ge", "2a", 0, 0.6607, 0.9846], ["S", "2a", 0, 0.3774, 0.8408], ["S", "2a", 0, 0.6516, 0.3269], ["S", "4b", 0.2446, 0.823, 0.8866]], "relaxed_in": "r²SCAN", "starting_structure": "a calculated one from the Alexandria database"}, "values": {"powder_d_pm_per_V": 12.7, "largest_d_with_pump_and_harmonic_polarised_alike_pm_per_V": 28.6, "light_polarised_for_that_d": "along c", "d_pm_per_V": {"d33": 28.6, "d32": -11.3, "d31": -0.73}, "refractive_indices_for_light_polarised": {"along a": 2.45, "along b": 2.529, "along c": 2.56}, "miller_ratio_pm_per_V": 0.084}, "ground_state": {"method": "r²SCAN", "program": "dft", "energy_above_hull_meV_per_atom": 13, "magnetic_order": "none"}, "notes_on_the_results": {"notes": ["Miller's ratio is the powder's d over the cube of the mean linear susceptibility. The run bounds its own numerical error at 0.02 pm/V in an entry of d.", "The remaining notes are on the crystal's structure and ground state.", "The crystal lies 13 meV per atom above another structure of this formula, one from the Materials Project in space group I-4."]}, "run_times": {"this_property": ["r²SCAN DFPT Raman tensors and χ⁽²⁾ with their ground state (16 atoms, 48 k-points, 448-point k-mesh for the density and further k-points of its own for the field's response): 36 min on 16 vCPUs (Intel Xeon)."]}}